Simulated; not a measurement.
{"property": "binding energies and charge levels of a defect pair", "host": "zinc-blende GaAs", "formula": "GaAs", "space_group": "F-43m", "defect": "Cu on a site of Ga next to Sn on a site of Ga", "symbol": "Cu_Ga–Sn_Ga", "method": "The defects' values and the gaps are calculated by DFT, and not measured. The main ones are the hybrid HSE06's, with r²SCAN's beside them where those were obtained. The program is the DFT code (and for some runs version 0.2.0), a plane-wave PAW code, at 420 eV, with one mean-value k-point in each supercell. In every functional the cell is held at r²SCAN's lattice, and the host's sites and the distances between them are r²SCAN's. At each charge r²SCAN relaxed many starts in the small cell (sites, bonds made or broken, spins and random moves), and the best of those in the main cell. HSE06 then relaxed the best few at the charges that might be stable, with further starts where a carrier might settle on one atom. In the main cell the lowest states' energies add r²SCAN's change from that k-point to a 2×2×2 mesh. Charged cells have Kumagai and Oba's correction (Phys. Rev. B 89, 195205), by our own code, with the static permittivity. Band edges are the perfect crystal's in the same functional, a hybrid's from a coarse mesh plus r²SCAN's change to a fine one, and they aren't shifted to the measured gap. As a check of the size, r²SCAN's lowest structures were relaxed again in the large cell. There is no spin–orbit coupling, dispersion term or vibrational energy. Each run's spin is collinear and fixed. Open shells with no net spin were tried only on dangling bonds in a covalent crystal, or where some moments had turned over by themselves. Holes on separate anions were mostly tried only with parallel spins, so their net spin is undecided.", "known_error": "Against 60 measured levels of pairs, most of them in Si and none a deep one in an oxide, this method's HSE06 missed by 0.09 eV on average and by at most 0.42, so close levels or spins may be in the wrong order, and 14 of the 60 came out metastable or at or beyond a band's edge. Against 18 measured binding energies HSE06 missed by 0.21 eV on average and by at most 0.74, nearly always binding too strongly. Other functionals' values weren't checked against measurements. Levels in wide-gap oxides and nitrides are probably less sure, since they move with the share of exact exchange. The large cell moved about 95% of r²SCAN's levels and bindings by 0.09 eV or less, though it tends to move a layered host's further. Searching 61 defects again, with three times the random moves, found a lower state in HSE06 for 5 of them, by 0.2 to 0.5 eV, and at 7 of 183 stable charges.", "definitions": "The two parts are nearest neighbours of their kinds of site, and an interstitial lies beside its partner or on an atom beside it. A binding energy is the separate parts' energy less the pair's, so it's positive where they attract. At a fixed charge the parts share it in the cheapest way that their counted states allow, which may leave a hole (h⁺) or an electron (e⁻) to the crystal. At a given Fermi level each has its own stable charge, and electrons come and go at that level. A neutral defect is the lowest of its neutral state and its charged ones with their carriers given to the crystal, at the band's edge or self-trapped. Each charge has the lowest sites, shape and spin that were found for it, so a level may join states on unlike sites. Levels are thermodynamic. Stable charges, structures and unlabelled values are HSE06's. A level at or just beyond an edge is of a localised state, and may lie inside the real gap, above all where HSE06's is too narrow. Another functional's values are for the same charges, from its own valence band, and may lie outside its own gap. They're left out where no such state was obtained in it, or its lowest isn't counted. A state isn't counted if a carrier has over 30% of its weight spread on the far half of the atoms, so shallow, hydrogen-like levels are missing, and such a donor or acceptor shows as charged across the gap. Nor is one in which the host breaks down at an extreme charge, by joining its anions with more holes than the parts bring or by further atoms leaving their sites, though most that have a milder charge's shape do count, as do most pairs with v_O at +2. Such states weren't searched in full. A state's energy is its cell's less the perfect cell's, with its electrons exchanged at the valence band's top and no reservoir for its atoms. Its nearest atoms are in Å from its middle. An atom's moment is the spin in its share of the cell, which can be a neighbour's dangling bond's. A small v is a vacancy.", "notes_with_values_in_HSE06_unless_they_name_another_method": [], "band_gap_eV": {"HSE06": 1.35, "r2SCAN": 0.96}, "binding_energies": {"at_fixed_charge": [{"reaction": "Cu_Ga(-1) + Sn_Ga(+1) → Cu_Ga–Sn_Ga(0)", "binding_eV": {"HSE06": 0.37, "r2SCAN": 0.37, "r2SCAN_in_the_large_cell": 0.36}}, {"reaction": "Cu_Ga(-2) + Sn_Ga(+1) → Cu_Ga–Sn_Ga(-1)", "binding_eV": {"HSE06": 0.6, "r2SCAN": 0.59, "r2SCAN_in_the_large_cell": 0.57}}], "by_fermi_level_in_HSE06": [{"fermi_level": "the valence band's top", "reaction": "Cu_Ga(0) + Sn_Ga(+1) + e⁻ → Cu_Ga–Sn_Ga(0)", "binding_eV": {"HSE06": 0.19}}, {"fermi_level": "mid-gap", "reaction": "Cu_Ga(-2) + Sn_Ga(+1) → Cu_Ga–Sn_Ga(-1)", "binding_eV": {"HSE06": 0.6}}, {"fermi_level": "the conduction band's bottom", "reaction": "Cu_Ga(-2) + Sn_Ga(+1) → Cu_Ga–Sn_Ga(-1)", "binding_eV": {"HSE06": 0.6}}], "between_neutral_defects_in_HSE06": {"binding_eV": {"HSE06": 1.54}, "with_their_carriers_in_the_crystal": ["Sn_Ga(+1)"]}, "further_apart_in_r2SCAN": {"charge": -1, "about": "Some pairings beyond nearest neighbours, on the nearest pair's kinds of site, each relaxed once at its spin, with no search. A negative energy means that it's bound more strongly.", "pairings": [{"sites_apart_Å": 5.67, "energy_above_the_nearest_pair_eV": {"r2SCAN": 0.17}}]}}, "stable_charges_in_HSE06": [0, -1], "charge_transition_levels": [{"transition": "(0/-1)", "above_valence_band_eV": {"HSE06": 0.26, "r2SCAN": 0.2, "r2SCAN_in_the_large_cell": 0.21}, "below_conduction_band_in_HSE06_eV": 1.09}], "levels_at_or_just_beyond_an_edge_in_HSE06": [{"transition": "(+1/0)", "above_valence_band_eV": {"HSE06": -0.02}, "below_conduction_band_in_HSE06_eV": 1.37}], "parts_alone": {"Cu_Ga": {"stable_charges_in_HSE06": [0, -1, -2], "charge_transition_levels": [{"transition": "(0/-1)", "above_valence_band_eV": {"HSE06": 0.18, "r2SCAN": 0.16, "r2SCAN_in_the_large_cell": 0.14}, "below_conduction_band_in_HSE06_eV": 1.17}, {"transition": "(-1/-2)", "above_valence_band_eV": {"HSE06": 0.49, "r2SCAN": 0.42, "r2SCAN_in_the_large_cell": 0.42}, "below_conduction_band_in_HSE06_eV": 0.86}]}, "Sn_Ga": {"stable_charges_in_HSE06": [1], "charge_transition_levels": []}}, "states": [{"method": "HSE06, with r²SCAN's change to the finer mesh in its energy", "charge": 1, "stable_for_fermi_levels_eV": null, "net_spin_μB": 2, "structure": "One Cu lies on a 4-fold site of Ga, with 4 As at 2.36 to 2.40 Å. One Sn lies on a 4-fold site of Ga, with 4 As at 2.58 to 2.60 Å. Those two atoms are 3.99 Å apart. Its largest moments, in μB, are 0.26 on Cu, 0.21 on As, 0.19 on As and 0.18 on As.", "energy_eV": {"HSE06": -5083.081}, "of_which_Kumagai_Oba_correction_eV": 0.082}, {"method": "HSE06, with r²SCAN's change to the finer mesh in its energy", "charge": 0, "stable_for_fermi_levels_eV": [0.0, 0.26], "net_spin_μB": 1, "structure": "One Cu lies on a 4-fold site of Ga, with 4 As at 2.36 to 2.39 Å. One Sn lies on a 4-fold site of Ga, with 4 As at 2.57 to 2.60 Å. Those two atoms are 4.03 Å apart. Its largest moments, in μB, are 0.20 on Cu, 0.19 on As and 0.10 on As.", "energy_eV": {"HSE06": -5083.103}, "of_which_Kumagai_Oba_correction_eV": 0, "nearest_atoms": ["Cu 1.42 -1.43 0.03", "Sn -1.42 1.43 -0.03", "As 2.81 -2.73 -1.36", "As 0.03 -2.72 1.45", "As 0.11 -0.08 -1.43", "As 2.77 -0.03 1.42", "As -2.94 2.97 -1.47", "As -2.92 -0.03 1.52", "As 0.05 2.93 1.51"]}, {"method": "HSE06, with r²SCAN's change to the finer mesh in its energy", "charge": -1, "stable_for_fermi_levels_eV": [0.26, 1.35], "net_spin_μB": 0, "structure": "One Sn lies on a 4-fold site of Ga, with 4 As at 2.57 to 2.60 Å. One Cu lies on a 4-fold site of Ga, with 4 As at 2.36 Å. Those two atoms are 3.99 Å apart.", "energy_eV": {"HSE06": -5082.847}, "of_which_Kumagai_Oba_correction_eV": 0.06, "nearest_atoms": ["Sn 1.41 -1.41 -0.04", "Cu -1.41 1.41 0.04", "As -2.76 0.02 1.38", "As -0.02 2.76 1.38", "As -2.76 2.76 -1.36", "As -0.11 0.11 -1.44", "As 2.95 -2.95 -1.47", "As 2.92 0.05 1.50", "As -0.05 -2.92 1.50"]}], "search": {"charges_tried": [-3, -2, -1, 0, 1, 2, 3], "r2SCAN_relaxations_in_the_small_cell": 270, "r2SCAN_relaxations_in_the_main_cell": 15, "HSE06_relaxations": 3}, "host_crystal": {"lattice": "relaxed in r²SCAN", "primitive_cell_Å": ["2.8335 -2.8335 0.0000", "-2.8335 0.0000 -2.8333", "2.8335 2.8335 0.0000"], "atoms_Å": ["Ga 0.0000 0.0000 0.0000", "As 1.4167 -1.4167 -1.4167"], "static_permittivity_in_r2SCAN_xx_yy_zz": [13.6, 13.6, 13.6], "supercells": {"small": {"atoms": 64, "nearest_image_Å": 11.3}, "main": {"atoms": 216, "nearest_image_Å": 17.0, "matrix": [[3, 6, 3], [3, 0, 3], [3, 0, -3]], "k_point": [0.23, -0.23, -0.25]}, "large": {"atoms": 440, "nearest_image_Å": 23.7}}}, "run_times": ["search of many r²SCAN relaxations, four at a time, in the small cell, 11 runs (64 atoms): 833 to 1,942 s each on 16 vCPUs (AMD EPYC).", "r²SCAN relaxation, in the main cell: 72 s on 32 vCPUs (AMD EPYC).", "r²SCAN relaxation, in the main cell, 16 runs: 6 to 17 s each on one H100.", "HSE06 band edges, in the primitive cell (2 atoms): 15 s on 32 vCPUs (AMD EPYC).", "r²SCAN band edges, in the primitive cell, 2 runs (2 atoms): 6 to 25 s each on 32 vCPUs (AMD EPYC).", "HSE06 relaxation, in the main cell, 4 runs: 16 to 51 s each on one H100.", "r²SCAN single point, in the main cell on 2×2×2 k-points: 273 s on 32 vCPUs (AMD EPYC).", "r²SCAN single point, in the main cell on 2×2×2 k-points, 10 runs: 11 to 22 s each on one H100.", "r²SCAN single point, in the main cell, 3 runs: 5 to 9 s each on one H100.", "r²SCAN relaxation, in the large cell, 4 runs: 14 to 41 s each on one H100."]}